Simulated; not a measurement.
{"formula": "Ba2YCr3O7", "space_group": "Pmmm", "property": "altermagnetism and spin splitting", "method": {"name": "r²SCAN+U (U = 1 eV on Cr)", "program": "dft", "known_error": "Its classing of a given order agreed with a second analysis for all 137 antiferromagnets in our tests, so it is as sure as the calculated order and structure."}, "notes": ["The remaining notes are on the crystal's structure and ground state.", "In our tests on oxides, the gap in r²SCAN with a U missed measured ones by 0.5 eV on average, and was about as often too wide as too narrow.", "r²SCAN+U can choose the wrong magnetic order, or give one to a crystal that really has none."], "caution": "The crystal's structure or ground state is in some doubt; see the notes after the results.", "structure": {"cell": {"a": 3.884, "b": 3.96, "c": 11.391}, "sites": [["Ba", "2q", 0, 0, 0.3191], ["Y", "1a", 0, 0, 0], ["Cr", "1h", 0.5, 0.5, 0.5], ["Cr", "2t", 0.5, 0.5, 0.1471], ["O", "1d", 0.5, 0, 0.5], ["O", "2r", 0, 0.5, 0.1246], ["O", "2s", 0.5, 0, 0.125], ["O", "2t", 0.5, 0.5, 0.3233]], "relaxed_in": "r²SCAN+U (U = 1 eV on Cr)", "starting_structure": "a calculated one from the Materials Project"}, "values": {"is_altermagnet": false, "largest_spin_moment_within_a_sphere_μB": 2.81}, "ground_state": {"method": "r²SCAN+U", "program": "dft", "energy_above_hull_meV_per_atom": 54, "magnetic_order": "antiferromagnetic"}, "notes_on_the_results": {"notes": ["In the calculated order, spins are parallel out to 3.35 Å, and opposed in all of the Cr1–Cr1 pairs at 3.88 Å and in all of the Cr2–Cr2 pairs at 3.88 Å. An element's sites are numbered as they come in the structure. The real crystal's pattern can be another.", "It isn't an altermagnet, since a translation takes one spin's atoms to the other's, which makes the two spins' bands the same at every k-point. None of the orders that were searched is one.", "The remaining notes are on the crystal's structure and ground state.", "The lowest calculated mixture of competing phases rests on the fitted energy of Cr, with which that metal's compounds are usually off by 0.1 eV for each of its atoms, and seldom by over 0.3. Alloys and other metal-rich compounds of Cr are left out in r²SCAN+U, and one of them might lower the mixture."]}}